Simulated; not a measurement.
{"material": "amorphous Si₈₅Ca₁₅ oxide", "family": "silicate glasses and oxynitrides", "design": {"base": "Si", "second": "Ca", "second_percent": 15, "third": null, "third_percent": 0, "fourth": null, "fourth_percent": 0, "nitrogen": 0}, "nominal_atomic_percent": {"Ca": 5.26, "O": 64.91, "Si": 29.82}, "method": "One cell of this glass, which learned potentials quenched from the melt and DFT then relaxed. One cell's values scatter about the glass's. Springs kept the hot anions from pairing. So fast a quench leaves more disorder than a real glass has, and the composition may really crystallise or unmix. VASP then calculated the cells in r²SCAN+rVV10 at one k-point, without spin. A cell counts as relaxed if no force is over 0.15 eV/Å. A learned potential proposes how the ions follow a strain or a field, and directions in which it slides are pinned. That can leave one cell's modulus a fifth too high. The moduli are Voigt's averages, an upper bound. Neighbours are counted within 1.32 times the cation's usual distance to its three nearest anions, and their means are over the cations. The mean bond length averages each kind of bond's median. The formation energy is from the elements' crystals and molecules, whose runs had their own cutoff and k-meshes, with no correction. The electrons' responses are plain r²SCAN's. The spectrum is of independent electrons on a finer mesh, with the empty bands raised by HSE06's shift. Tauc's line is fitted where α is 30,000 to 200,000 per cm, and no gap is given where it ends well below the cells' lowest transitions. The index is at 633 nm, from ε∞ in a finite field, with that spectrum's dispersion.", "check_against_measurements": {"summary": "Against measurements on dense films and bulk glasses of oxides and oxynitrides, this method's mean error, and its root-mean-square error in a change, were: density 1% low and 5% (45 cases); Young's modulus 18% low and 21% (29 cases); index 1% high and 3% (34 cases); dielectric constant κ 3% low and 37% (76 cases); Tauc gap 13% low and 23% (31 cases, and 1 with no value). Over amorphous materials of all sorts, they were 1% high and 2% for 50 bond lengths, and 1% high and 13% for 53 coordination numbers. No formation energy or thermal conductivity was compared.", "properties": {"density": {"bar": "met", "least_change_taken_as_resolved": "12%"}, "Young's modulus": {"bar": "missed, with an error in a change of 21% (23% among films), against a bar of 11% and 64% for predicting no change", "least_change_taken_as_resolved": "26%"}, "refractive index": {"bar": "missed, with an error in a change of 4.1% among films, against a bar of 3.5% and 19% for predicting no change", "least_change_taken_as_resolved": "7%"}, "dielectric constant κ": {"bar": "missed, with an error in a change of 37% (45% among films), against a bar of 15% and 90% for predicting no change", "least_change_taken_as_resolved": "57%"}, "Tauc gap": {"bar": "missed, with an error in a change of 23%, against a bar of 9% and 39% for predicting no change", "least_change_taken_as_resolved": "26%"}, "mean bond length": {"bar": "missed, with an error in a change of 2.7% among films, against a bar of 2% and 22% for predicting no change", "least_change_taken_as_resolved": "4%"}, "mean coordination number": {"bar": "missed, with an error in a change of 13% (15% among films), against a bar of 10% and 69% for predicting no change", "least_change_taken_as_resolved": "17%"}}}, "atoms_in_the_cell": {"Ca": 5, "O": 65, "Si": 30}, "density_g_per_cm3": 2.368, "youngs_modulus_gpa": 56.691, "mean_coordination": 4.171, "mean_bond_length_angstrom": 1.77, "formation_energy_ev_per_atom": -3.012, "static_dielectric_constant": 5.046, "refractive_index": 1.51, "tauc_gap_ev": 6.489, "bulk_modulus_gpa": 33.109, "shear_modulus_gpa": 23.337, "electronic_dielectric_constant": 2.253, "hse06_gap_between_levels_at_gamma_ev": 5.556, "failures": [], "structure_from_the_learned_potential": {"cubic_cell_side_angstrom": 11.37, "positions_angstrom": {"Ca": [[9.881, 8.045, 4.564], [6.33, 6.862, 2.078], [6.482, 9.028, 4.837], [6.034, 6.461, 8.272], [2.587, 3.547, 4.592]], "O": [[5.544, 1.273, 3.351], [9.674, 9.692, 2.485], [3.592, 0.499, 7.825], [6.976, 5.273, 5.548], [7.595, 8.646, 0.846], [0.8, 7.249, 3.534], [8.032, 7.827, 3.238], [6.978, 7.508, 9.89], [6.239, 1.014, 9.736], [1.371, 8.391, 10.852], [6.732, 4.359, 1.675], [2.209, 10.984, 5.806], [4.42, 2.612, 1.544], [5.578, 0.423, 0.827], [5.056, 4.281, 3.493], [1.29, 4.029, 8.404], [10.611, 2.586, 3.885], [8.948, 3.744, 6.616], [8.576, 10.009, 5.288], [8.48, 9.727, 9.996], [3.317, 9.182, 1.026], [1.895, 2.158, 6.669], [4.055, 1.413, 5.416], [8.932, 1.035, 6.489], [8.788, 2.698, 1.843], [5.24, 7.671, 6.495], [11.284, 10.569, 7.018], [2.144, 6.834, 1.411], [5.903, 9.85, 10.477], [9.477, 6.096, 5.429], [10.447, 7.013, 10.884], [10.84, 2.286, 7.759], [2.805, 9.204, 3.601], [8.948, 5.018, 0.487], [11.295, 4.546, 10.672], [4.429, 5.214, 5.701], [1.688, 1.594, 9.235], [11.075, 8.704, 8.879], [0.707, 8.978, 5.21], [1.0, 6.43, 9.193], [7.399, 3.07, 10.957], [8.438, 3.916, 4.056], [10.972, 0.753, 2.165], [11.257, 0.08, 4.583], [2.816, 7.25, 5.319], [5.148, 7.196, 3.935], [1.737, 1.774, 3.716], [4.99, 5.108, 9.611], [6.549, 0.272, 5.565], [8.407, 1.168, 3.979], [3.775, 7.136, 10.805], [6.029, 2.907, 5.452], [3.393, 0.098, 2.245], [8.315, 2.306, 8.659], [1.013, 10.027, 2.008], [11.135, 5.702, 1.716], [6.913, 10.133, 2.925], [3.77, 0.121, 10.344], [10.499, 10.413, 0.212], [10.478, 11.267, 9.232], [2.542, 4.782, 10.636], [8.646, 0.831, 10.84], [4.511, 5.201, 0.971], [1.894, 4.859, 3.143], [1.687, 10.423, 8.995]], "Si": [[8.054, 9.211, 2.356], [4.694, 1.045, 2.005], [0.131, 10.229, 8.561], [5.608, 1.424, 4.94], [9.056, 2.557, 3.443], [2.696, 0.305, 9.169], [8.23, 0.191, 5.295], [8.03, 3.75, 0.892], [4.012, 5.497, 10.761], [1.859, 8.141, 4.391], [5.375, 11.351, 10.66], [10.864, 10.567, 1.759], [0.256, 7.647, 9.957], [2.653, 7.887, 0.317], [8.591, 4.81, 5.421], [0.245, 1.344, 3.564], [5.7, 4.432, 5.012], [0.672, 10.546, 5.628], [2.629, 10.044, 2.215], [7.635, 1.792, 10.012], [9.484, 10.893, 10.436], [9.262, 2.343, 7.355], [2.932, 0.897, 6.415], [1.027, 2.493, 8.045], [10.45, 5.562, 0.268], [1.216, 4.921, 9.743], [7.229, 8.875, 10.605], [5.132, 4.016, 1.879], [4.43, 6.9, 5.35], [1.179, 6.049, 2.448]]}}, "structure_relaxed_by_dft": {"cubic_cell_side_angstrom": 11.347, "positions_angstrom": {"Ca": [[9.877, 8.013, 4.526], [6.314, 6.852, 2.056], [6.484, 9.005, 4.852], [5.961, 6.473, 8.29], [2.578, 3.548, 4.598]], "O": [[5.543, 1.289, 3.349], [9.657, 9.682, 2.494], [3.588, 0.457, 7.812], [6.979, 5.285, 5.545], [7.587, 8.648, 0.856], [0.791, 7.219, 3.52], [8.008, 7.809, 3.238], [6.94, 7.468, 9.915], [6.206, 1.011, 9.706], [1.358, 8.378, 10.817], [6.7, 4.348, 1.685], [2.232, 10.946, 5.762], [4.39, 2.609, 1.545], [5.584, 0.437, 0.834], [5.032, 4.27, 3.507], [1.311, 4.024, 8.367], [10.603, 2.59, 3.866], [8.93, 3.739, 6.614], [8.583, 9.979, 5.276], [8.451, 9.69, 9.956], [3.319, 9.167, 1.006], [1.892, 2.127, 6.651], [4.067, 1.422, 5.418], [8.937, 1.033, 6.467], [8.773, 2.702, 1.835], [5.213, 7.684, 6.489], [11.286, 10.583, 6.996], [2.14, 6.828, 1.397], [5.881, 9.825, 10.472], [9.502, 6.078, 5.419], [10.411, 7.004, 10.856], [10.824, 2.289, 7.749], [2.803, 9.163, 3.584], [8.905, 5.025, 0.488], [11.241, 4.53, 10.618], [4.43, 5.212, 5.717], [1.694, 1.595, 9.22], [11.029, 8.697, 8.847], [0.701, 8.958, 5.191], [0.978, 6.421, 9.149], [7.369, 3.061, 10.938], [8.425, 3.915, 4.054], [10.968, 0.759, 2.131], [11.257, 0.092, 4.548], [2.801, 7.221, 5.315], [5.143, 7.165, 3.931], [1.759, 1.786, 3.678], [4.975, 5.058, 9.606], [6.552, 0.27, 5.564], [8.399, 1.166, 3.963], [3.762, 7.117, 10.753], [6.05, 2.912, 5.446], [3.396, 0.091, 2.254], [8.307, 2.277, 8.651], [1.012, 9.993, 2.004], [11.118, 5.671, 1.697], [6.889, 10.121, 2.944], [3.752, 0.12, 10.348], [10.467, 10.368, 0.203], [10.436, 11.258, 9.207], [2.508, 4.782, 10.623], [8.597, 0.806, 10.841], [4.483, 5.204, 0.98], [1.925, 4.847, 3.124], [1.67, 10.401, 8.998]], "Si": [[8.035, 9.204, 2.368], [4.686, 1.049, 2.009], [0.12, 10.223, 8.539], [5.618, 1.431, 4.939], [9.044, 2.558, 3.434], [2.69, 0.298, 9.162], [8.229, 0.187, 5.279], [7.997, 3.749, 0.893], [3.988, 5.474, 10.744], [1.849, 8.111, 4.379], [5.358, 11.329, 10.649], [10.846, 10.543, 1.746], [0.24, 7.637, 9.921], [2.647, 7.875, 0.297], [8.589, 4.808, 5.423], [0.266, 1.355, 3.527], [5.702, 4.436, 5.016], [0.684, 10.531, 5.599], [2.63, 10.016, 2.205], [7.606, 1.779, 9.998], [9.448, 10.86, 10.41], [9.25, 2.337, 7.345], [2.944, 0.878, 6.4], [1.034, 2.487, 8.026], [10.415, 5.548, 0.253], [1.197, 4.914, 9.704], [7.206, 8.852, 10.597], [5.096, 4.015, 1.891], [4.417, 6.888, 5.347], [1.184, 6.025, 2.429]]}}, "run_times": ["melt and quench on the learned potential PET-MAD-S 1.6 (with VASP's single points, to correct its pressure), 6 runs (100 to 102 atoms): 6,552 to 7,205 s each on 4 vCPUs (AMD EPYC).", "r²SCAN+rVV10 relaxation in VASP, 6 runs (100 to 102 atoms): 308 to 708 s each on 16 vCPUs (AMD EPYC, Intel Xeon).", "r²SCAN response to a field in VASP, 4 runs (100 to 102 atoms): 1,698 to 2,013 s each on 16 vCPUs (AMD EPYC).", "r²SCAN response to a field in VASP (again, by damped steps, as the Born charges had missed their sum rule), 2 runs (100 atoms): 1,544 to 1,910 s each on 16 vCPUs (AMD EPYC).", "r²SCAN+rVV10 force constants in VASP, 4 runs (100 to 102 atoms): 508 to 646 s each on 16 vCPUs (AMD EPYC).", "r²SCAN+rVV10 elastic constants in VASP, with no result: 2,038 s on 16 vCPUs (AMD EPYC).", "HSE06 levels in VASP, 4 runs (100 to 102 atoms): 149 to 241 s each on 16 vCPUs (AMD EPYC).", "r²SCAN optical spectrum in VASP, 4 runs (100 to 102 atoms): 466 to 881 s each on 16 vCPUs (AMD EPYC).", "r²SCAN+rVV10 elastic constants in VASP, 5 runs (100 to 102 atoms): 724 to 1,412 s each on 16 vCPUs (AMD EPYC, Intel Xeon)."]}